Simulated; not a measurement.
{"formula": "Rb3TlO3", "space_group": "P2_1/c", "property": "orbital make-up of the electronic states", "method": {"name": "r²SCAN, with Löwdin's projections of the states", "program": "our DFT code", "known_error": "In our tests on 61 crystals, our DFT code and VASP agreed within 0.05 eV on a centre and 1 point on a share nine times in ten, but another choice of orbitals often changes a share by 10 to 60% of itself, and typically moves a centre by 0.1 eV, or by 0.3 for an early metal's d and 0.7 for a metal's p."}, "notes": ["Our DFT code projects the states on free atoms' orbitals, made orthogonal by Löwdin's method, and our own script averages over energy, so counts and shares are approximate.", "A shell's centre is the mean energy of the middle 80% of its filled states, over all its element's atoms, and its marks are the means around their 10% and 90% points. Its count includes its share of the bonds, so a formally empty shell has one too.", "What a shell has below the lowest energy that is counted, as in the 2s bands of N, O and F, is left out, so its count can be short.", "Energies are from the valence-band top, and states are counted down to −12 eV, or −17 for Rb 4p and Tl 6s. A shell may have gaps between its marks, so its centre is a mean and needn't be a level. Weight in a distant band can pull a mark far out, and the centre too.", "The shares of the highest filled and the lowest empty state are means over any states that are degenerate with them. Those within 0.3 eV can differ, since a flatter band nearby can outweigh that state.", "These states are calculated without spin–orbit coupling, which would split Rb 4p and Tl 6p.", "The remaining notes are on the crystal's structure and ground state.", "The gap in r²SCAN is typically 20 to 30% too narrow, by our tests."], "caution": "Some of these results are doubtful; see the notes after them.", "values": {"filled_shells": {"Rb 4p": {"electrons_per_atom": 5.9, "centre_eV": -9.99, "lower_mark_eV": -10.4, "upper_mark_eV": -9.5}, "Tl 6s": {"electrons_per_atom": 1.0, "centre_eV": -4.48, "lower_mark_eV": -9.0, "upper_mark_eV": -4.3}, "Tl 6p": {"electrons_per_atom": 0.9, "centre_eV": -1.85, "lower_mark_eV": -7.5, "upper_mark_eV": -1.0}, "O 2p": {"electrons_per_atom": 5.1, "centre_eV": -0.71, "lower_mark_eV": -3.0, "upper_mark_eV": -0.1}}, "shares_within_0.3_eV_of_the_valence_band_top_percent": {"O 2p": 93, "the rest": 7}, "shares_within_0.3_eV_of_the_conduction_band_bottom_percent": {"O 2p": 31, "Tl 6s": 11, "the rest": 57}, "shares_of_the_highest_filled_state_percent": {"O 2p": 92, "the rest": 7}, "shares_of_the_lowest_empty_state_percent": {"O 2p": 27, "Tl 6s": 9, "the rest": 64}}, "structure": {"cell": {"a": 7.831, "b": 7.143, "c": 11.49, "beta": 93.61}, "sites": [["Rb", "4e", 0.0574, 0.1306, 0.1552], ["Rb", "4e", 0.3594, 0.1826, 0.9252], ["Rb", "4e", 0.3685, 0.7009, 0.8095], ["Tl", "4e", 0.1658, 0.5937, 0.0698], ["O", "4e", 0.1083, 0.0374, 0.3947], ["O", "4e", 0.2591, 0.6336, 0.5373], ["O", "4e", 0.3089, 0.0682, 0.6956]], "relaxed_in": "r²SCAN", "starting_structure": "a calculated one from the Materials Project"}, "ground_state": {"method": "r²SCAN", "program": "our DFT code", "energy_above_hull_meV_per_atom": 0, "magnetic_order": "none"}, "notes_on_the_results": {"notes": ["The highest energy at which Rb 4p holds most of the states is −9.50 eV, with no empty range between that and the next filled states.", "The rest of the states lies in shells that aren't named, such as most elements' outer s, or in no orbital, as between the atoms. At the conduction-band bottom it is so large that the named shells are a poor description. Most metals' empty p shells aren't projected on, so their neighbours' counts and shares take in part of that weight.", "The remaining notes are on the crystal's structure and ground state.", "An estimate puts this formula's other structure higher. It rests on a stored DFT result in ABINIT's r²SCAN, shifted by a fit to the scale of our DFT code's r²SCAN. Only the shift depends on a structure that a learned potential relaxed."]}, "run_times": {"this_property": ["Our DFT code, r²SCAN single point with density of states (28 atoms, 48 k-points, 280-point k-mesh for the density of states): 2.2 min on 16 vCPUs (AMD EPYC)."]}}